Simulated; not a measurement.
{"formula": "BaSrMgAs2", "space_group": "Cmc2_1", "property": "effective masses", "method": {"name": "r²SCAN+rVV10 without spin–orbit coupling or phonons, as the bare bands' conductivity masses, averaged over each edge's carriers at 300 K", "program": "The DFT code and BoltzTraP2 26.3.1", "known_error": "In our tests against HSE06 with spin–orbit coupling, r²SCAN's mean masses were 8% off for the electrons of 12 semiconductors and 13% off for the holes of nine, which were mostly too light."}, "notes": ["A carrier's mass is the harmonic mean over directions.", "The distance to the next band is the least at one k-point, among the states within 0.1 eV of the edge.", "Coordinates of k are in the reciprocal axes of the conventional cell.", "The remaining notes are on the crystal's structure and ground state.", "The gap in r²SCAN+rVV10 is typically 20 to 30% too narrow, by our tests."], "caution": "Some of these results are doubtful; see the notes after them.", "structure": {"cell": {"a": 4.466, "b": 16.452, "c": 8.246}, "sites": [["Ba", "4a", 0, 0.0503, 0], ["Sr", "4a", 0, 0.2022, 0.3407], ["Mg", "4a", 0, 0.4037, 0.1393], ["As", "4a", 0, 0.1781, 0.7082], ["As", "4a", 0, 0.4428, 0.8085]], "relaxed_in": "r²SCAN+rVV10", "starting_structure": "a calculated one from the Open Quantum Materials Database"}, "values": {"electron_mass_mₑ": 0.49, "electron_masses_by_direction_mₑ": {"along a": 0.26, "along c": 0.87, "along b": 0.87}, "electron_density_of_states_mass_mₑ": 0.63, "effective_density_of_conduction_states_at_300_K_per_cm3": 1.3e+19, "conduction_bottom_at": "zone-boundary point k = (0, 1, 0)", "distance_to_the_next_conduction_band_eV": 0.52, "hole_mass_mₑ": 0.75, "hole_masses_by_direction_mₑ": {"along a": 0.35, "along b": 1.6, "along c": 1.8}, "hole_density_of_states_mass_mₑ": 0.9, "effective_density_of_valence_states_at_300_K_per_cm3": 2.1e+19, "valence_top_at": "Γ", "distance_to_the_next_valence_band_eV": 0.05}, "ground_state": {"method": "r²SCAN+rVV10", "program": "dft", "energy_above_hull_meV_per_atom": 50, "magnetic_order": "none"}, "notes_on_the_results": {"notes": ["HSE06 puts the conduction bottom at Γ, so the electrons' masses may differ from these.", "The remaining notes are on the crystal's structure and ground state.", "The crystal lies 50 meV per atom above another structure of this formula, one built by analogy with a form of BaCaMgAs₂, in space group Cmc2_1 too but with its atoms arranged differently."]}, "run_times": {"this_property": ["r²SCAN+rVV10 single point with band energies (10 atoms, 45 k-points, bands at 40 k-points): 22 s on 4 vCPUs (AMD EPYC).", "r²SCAN+rVV10 single point with band energies, 5 runs (10 atoms, 45 k-points): from 18 s (bands at 253 k-points) to 29 s (bands at 320 k-points) on 16 vCPUs (AMD EPYC), summing to 1.9 min.", "BoltzTraP2, band interpolation and Boltzmann transport (10 atoms, 6 bands, 523 irreducible k-points): 14 s on 4 vCPUs (AMD EPYC).", "Together these used 33 vCPU-minutes."]}}